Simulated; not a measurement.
{"formula": "TiIrGa5", "space_group": "P4/mmm", "property": "relaxed structure and formation energy", "method": {"name": "r²SCAN", "program": "dft", "known_error": "On alloys and other crystals with few anions or none in our tests, it missed measured formation enthalpies by 0.05 eV per atom and volumes by 1.5% on average. Its competing phases and elements may have used any of our builds. Put on one zero, their energies agreed within 0.13 meV per atom in nine of ten, but about one magnetic run in fifty ended in another state."}, "notes": ["A learned potential took the relaxation's first steps, and DFT finished it. No distortion of lower symmetry was looked for, except any that an order of spins or orbitals brings, so the crystal may be unstable against one.", "The values with spin–orbit coupling rest on a further run, with no atom moved. All the others leave it out.", "The hull is built from a list of measured and predicted phases of these elements, in the same method. Most of those were relaxed by a learned potential and then loosely by DFT, which in a few left the potential's cell as it was.", "In our tests the cohesive energies of 22 transition metals missed by 0.4 eV per atom on average, and a compound carries its elements' errors in proportion.", "The states at the Fermi level are averaged over about 0.1 eV.", "A label such as Ga1 counts that element's sites, in the structure's order.", "The formation energy is relative to ω-Ti (lower in r²SCAN than its usual form), fcc Ir and α-Ga.", "Our list of phases has no other structure of this formula, so none was compared."], "values": {"formation_energy_eV_per_atom": -0.405, "energy_above_hull_meV_per_atom": 43, "cohesive_energy_eV_per_atom": 4.12, "band_gap_eV": 0.0, "states_at_fermi_level_per_eV_per_atom": 0.39, "unenhanced_sommerfeld_coefficient_mJ_per_K2_per_mol_of_atoms": 0.92, "density_g_per_cm3": 8.64, "volume_Å3_per_atom": 16.16, "magnetic_order": "none", "formation_energy_with_spin_orbit_eV_per_atom": -0.399, "band_gap_with_spin_orbit_eV": 0.0, "states_at_fermi_level_with_spin_orbit_per_eV_per_atom": 0.4, "dimensions_of_bonding": 3, "is_polar": false, "nearest_neighbours_Å": {"Ir–Ga": 2.51, "Ga–Ga": 2.79, "Ti–Ga": 2.79}, "neighbours": {"Ti": "12 Ga (8 at 2.79 and 4 at 2.95 Å) and 2 Ir at 3.25 Å", "Ir": "8 Ga at 2.51 Å and 2 Ti at 3.25 Å", "Ga1": "8 Ga at 2.79 Å and 4 Ti at 2.95 Å [cuboctahedron]", "Ga2": "2 Ir at 2.51 Å (112° apart), 2 Ti at 2.79 Å and 7 Ga (3 at 2.79 and 4 at 2.95 Å)"}, "lowest_mixture_of_other_formulas": [{"formula": "TiGa3", "space_group": "I4/mmm", "share_of_atoms": 0.538, "formation_energy_eV_per_atom": -0.397, "structure_is_from": "the Materials Project"}, {"formula": "Ir4Ga9", "space_group": "I4_1/acd", "share_of_atoms": 0.437, "formation_energy_eV_per_atom": -0.486, "structure_is_by_analogy": true}, {"formula": "TiIrGa", "space_group": "P-62m", "share_of_atoms": 0.025, "formation_energy_eV_per_atom": -0.865, "structure_is_from": "Alexandria"}], "energy_above_that_mixture_meV_per_atom": 43}, "structure": {"cell": {"a": 4.171, "c": 6.502}, "sites": [["Ti", "1a", 0, 0, 0], ["Ir", "1b", 0, 0, 0.5], ["Ga", "1c", 0.5, 0.5, 0], ["Ga", "4i", 0, 0.5, 0.2852]], "relaxed_in": "r²SCAN", "before_relaxation": {"source": "a calculated one from the Alexandria database", "space_group": "P4/mmm", "cell": {"a": 4.214, "c": 6.571}, "sites": [["Ti", "1a", 0, 0, 0], ["Ir", "1b", 0, 0, 0.5], ["Ga", "1c", 0.5, 0.5, 0], ["Ga", "4i", 0, 0.5, 0.2847]]}}, "notes_on_the_results": {"notes": ["The relaxed crystal is itself among the listed phases, one built by analogy.", "No lower state came from starting with parallel or opposed spins. The first, coarse run had moments, which died in the relaxation."]}, "run_times": {"relaxation_and_ground_state": ["The learned potential PET-MAD, first guess at the structure, which DFT may not use (7 atoms): 11 s on 4 vCPUs (Intel Xeon).", "r²SCAN single point, 10 runs: from 6 s (7 atoms, 288 k-points, light settings) to 37 s (14 atoms, 144 k-points, spin-polarised, light settings) on 4 vCPUs (AMD EPYC), summing to 2.6 min.", "r²SCAN relaxation, 2 runs (7 atoms, 384 k-points, spin-polarised, 5 steps): 9 to 10 s each on 16 vCPUs (AMD EPYC).", "r²SCAN single point with band energies (7 atoms, 384 k-points, bands at 186 k-points): 12 s on 4 vCPUs (AMD EPYC).", "r²SCAN single point with density of states (7 atoms, 245 k-points, 1,960-point k-mesh for the density of states): 13 s on 4 vCPUs (AMD EPYC).", "r²SCAN+SOC single point with density of states (7 atoms, 245 k-points, 1,960-point k-mesh for the density of states): 19 s on 16 vCPUs (AMD EPYC).", "Together these used 23 vCPU-minutes."]}}